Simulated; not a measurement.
{"series": "HfO2 with 2 X on cation sites and 1 W on cation sites, in a cell of 32 formula units, stress-free", "what_changes": "the element X", "about": "These values are gathered from the members' own records, and the series may have further members that aren't given here. A pair of members is compared in the methods that have both. The methods disagree on it if two put it in opposite orders, each by more than any stated margin, and it's otherwise too close to tell if one is within that margin. Signs are counted likewise. A percentage is null where the mean size is within the margin. Agreement between methods doesn't show that they're right.", "quantities": [{"quantity": "the monoclinic (P2₁/c) phase's energy over the polar phase's, in meV per formula unit", "methods_and_checks": ["DFT, from structures that the learned potential PET-MAD proposed. Each semilocal functional has its own relaxations, and any other method is a single point on those of r²SCAN+rVV10. The nearest checks against measurements follow, for r²SCAN+rVV10. The tetragonal phase's energy over the monoclinic's at 0 K, against the heats of that change in hot HfO2 and ZrO2: 28% too high on 2 values (mark 30%); the change is 98% off. This missed our marks. Whether the dopants with which one lab found a high remanent polarisation (Y, La, Sr, Ba, Nd, Sm and Er) favour polar over monoclinic HfO2, at 6.25%, more than those with a low one (Al, Ga, In, Mg, Co and Ni): 42 of 42 pairs go the right way. This met our marks. The order within either group wasn't tested. Which way HfO2's phases move with more Y, Sr, Ba, Mg or Ce, against experiment: 5 of 6 go the right way. This met our marks. The wrong one is Mg's."], "members": [{"member": "Al", "r²SCAN+rVV10": -40.8, "r²SCAN": -57.1, "PBEsol": -56.1, "LDA": -46.0, "HSE06": -65.8}, {"member": "Sc", "r²SCAN+rVV10": -43.2, "r²SCAN": -60.1, "PBEsol": -59.8, "LDA": -49.0, "HSE06": -67.6}, {"member": "Y", "r²SCAN+rVV10": -35.5, "r²SCAN": -52.3, "PBEsol": -52.3, "LDA": -41.1, "HSE06": -60.3}, {"member": "La", "r²SCAN+rVV10": -21.9, "r²SCAN": -38.8, "PBEsol": -38.8, "LDA": -26.7, "HSE06": -46.8}], "agreement": {"margin": 2.0, "all methods": {"on_each_member's_sign": {"agree": 4, "disagree": 0}, "on_each_pair's_order": {"agree": 5, "disagree": 0, "too_close_to_tell": 1}}, "r²SCAN against r²SCAN+rVV10": {"on_each_member's_sign": {"agree": 4, "disagree": 0}, "on_each_pair's_order": {"agree": 6, "disagree": 0}, "mean_difference": -16.7, "mean_absolute_difference_as_percent_of_the_mean_size": 47.3, "mean_absolute_difference_in_changes_between_members_as_percent_of_their_mean_size": 2.7}, "PBEsol against r²SCAN+rVV10": {"on_each_member's_sign": {"agree": 4, "disagree": 0}, "on_each_pair's_order": {"agree": 6, "disagree": 0}, "mean_difference": -16.4, "mean_absolute_difference_as_percent_of_the_mean_size": 46.4, "mean_absolute_difference_in_changes_between_members_as_percent_of_their_mean_size": 7.2}, "LDA against r²SCAN+rVV10": {"on_each_member's_sign": {"agree": 4, "disagree": 0}, "on_each_pair's_order": {"agree": 6, "disagree": 0}, "mean_difference": -5.35, "mean_absolute_difference_as_percent_of_the_mean_size": 15.1, "mean_absolute_difference_in_changes_between_members_as_percent_of_their_mean_size": 4.9}, "HSE06 against r²SCAN+rVV10": {"on_each_member's_sign": {"agree": 4, "disagree": 0}, "on_each_pair's_order": {"agree": 5, "disagree": 0, "too_close_to_tell": 1}, "mean_difference": -24.8, "mean_absolute_difference_as_percent_of_the_mean_size": 70.1, "mean_absolute_difference_in_changes_between_members_as_percent_of_their_mean_size": 2.7}}}, {"quantity": "the tetragonal (P4₂/nmc) phase's energy over the polar phase's, in meV per formula unit", "methods_and_checks": ["DFT, from structures that the learned potential PET-MAD proposed. Each semilocal functional has its own relaxations, and any other method is a single point on those of r²SCAN+rVV10. The nearest checks against measurements follow, for r²SCAN+rVV10. The tetragonal phase's energy over the monoclinic's at 0 K, against the heats of that change in hot HfO2 and ZrO2: 28% too high on 2 values (mark 30%); the change is 98% off. This missed our marks. Whether the dopants with which one lab found a high remanent polarisation (Y, La, Sr, Ba, Nd, Sm and Er) favour polar over monoclinic HfO2, at 6.25%, more than those with a low one (Al, Ga, In, Mg, Co and Ni): 42 of 42 pairs go the right way. This met our marks. The order within either group wasn't tested. Which way HfO2's phases move with more Y, Sr, Ba, Mg or Ce, against experiment: 5 of 6 go the right way. This met our marks. The wrong one is Mg's."], "members": [{"member": "Al", "note": "Its own record lists a doubt. The cell that is listed as tetragonal is so only on average. It has distorted with the cell's own period, and only 31% of the Hf and Zr that could have eight bonds keep them. An undistorted tetragonal phase would lie higher.", "r²SCAN+rVV10": 19.3, "r²SCAN": 14.1, "PBEsol": 18.4, "LDA": 19.9, "HSE06": 9.9}, {"member": "Sc", "note": "Its own record lists a doubt. Of the Hf and Zr that could have eight bonds in the tetragonal cell, fewer keep them in r²SCAN (45%) than in r²SCAN+rVV10 (97%). So that cell has distorted there, and part of the difference between the functionals is one of structure.", "r²SCAN+rVV10": 68.5, "PBEsol": 64.3, "LDA": 59.5, "HSE06": 62.7}, {"member": "Y", "note": "Its own record lists a doubt. Of the Hf and Zr that could have eight bonds in the tetragonal cell, fewer keep them in PBEsol (38%) and LDA (41%) than in r²SCAN+rVV10 (72%). So that cell has distorted there, and part of the difference between the functionals is one of structure.", "r²SCAN+rVV10": 50.2, "r²SCAN": 49.4, "LDA": 31.1, "HSE06": 43.7}, {"member": "La", "note": "Its own record lists a doubt. The cell that is listed as tetragonal is so only on average. It has distorted with the cell's own period, and only 59% of the Hf and Zr that could have eight bonds keep them. An undistorted tetragonal phase would lie higher.", "r²SCAN+rVV10": 38.0, "r²SCAN": 37.4, "PBEsol": 35.2, "LDA": 15.2, "HSE06": 32.5}]}, {"quantity": "the polar phase's gap, in eV", "methods_and_checks": ["DFT, from structures that the learned potential PET-MAD proposed. Each semilocal functional has its own relaxations, and any other method is a single point on those of r²SCAN+rVV10. The gap counts a defect's level. The nearest checks against measurements follow. The HSE06 gap, against a film of Hf0.5Zr0.5O2: 6% too high on 1 value (mark 10%). This met our marks."], "members": [{"member": "Al", "r²SCAN+rVV10": 2.94, "r²SCAN": 2.96, "PBEsol": 2.59, "LDA": 2.57, "HSE06": 4.01}, {"member": "Sc", "r²SCAN+rVV10": 2.88, "r²SCAN": 2.91, "PBEsol": 2.53, "LDA": 2.5, "HSE06": 3.94}, {"member": "Y", "r²SCAN+rVV10": 2.88, "r²SCAN": 2.9, "PBEsol": 2.52, "LDA": 2.49, "HSE06": 3.94}, {"member": "La", "r²SCAN+rVV10": 2.9, "r²SCAN": 2.95, "PBEsol": 2.55, "LDA": 2.51, "HSE06": 3.96}], "agreement": {"margin": 0.03, "all methods": {"on_each_member's_sign": {"agree": 4, "disagree": 0}, "on_each_pair's_order": {"agree": 2, "disagree": 0, "too_close_to_tell": 4}}, "r²SCAN against r²SCAN+rVV10": {"on_each_member's_sign": {"agree": 4, "disagree": 0}, "on_each_pair's_order": {"agree": 2, "disagree": 0, "too_close_to_tell": 4}, "mean_difference": 0.03, "mean_absolute_difference_as_percent_of_the_mean_size": 1.0, "mean_absolute_difference_in_changes_between_members_as_percent_of_their_mean_size": 50.0}, "PBEsol against r²SCAN+rVV10": {"on_each_member's_sign": {"agree": 4, "disagree": 0}, "on_each_pair's_order": {"agree": 3, "disagree": 0, "too_close_to_tell": 3}, "mean_difference": -0.353, "mean_absolute_difference_as_percent_of_the_mean_size": 12.2, "mean_absolute_difference_in_changes_between_members_as_percent_of_their_mean_size": 15.0}, "LDA against r²SCAN+rVV10": {"on_each_member's_sign": {"agree": 4, "disagree": 0}, "on_each_pair's_order": {"agree": 3, "disagree": 0, "too_close_to_tell": 3}, "mean_difference": -0.382, "mean_absolute_difference_as_percent_of_the_mean_size": 13.2, "mean_absolute_difference_in_changes_between_members_as_percent_of_their_mean_size": 35.0}, "HSE06 against r²SCAN+rVV10": {"on_each_member's_sign": {"agree": 4, "disagree": 0}, "on_each_pair's_order": {"agree": 3, "disagree": 0, "too_close_to_tell": 3}, "mean_difference": 1.06, "mean_absolute_difference_as_percent_of_the_mean_size": 36.6, "mean_absolute_difference_in_changes_between_members_as_percent_of_their_mean_size": 15.0}}}, {"quantity": "the barrier to uniform reversal by the tetragonal structure, in meV per formula unit", "methods_and_checks": ["DFT, from structures that the learned potential PET-MAD proposed. Each semilocal functional has its own relaxations, and any other method is a single point on those of r²SCAN+rVV10. A barrier is its top over the starting state, so it leaves out the larger climb from any lower structure on the way. Barriers have no measured values. The nearest checks against measurements follow, for r²SCAN+rVV10. The steepest slope of a uniform reversal's energy against its polarisation, on the route where it's least, against the coercive fields along c of (111) HfO2 films with Ce, Y or Zr: 7.7 times as large on 5 values (mark 50%). This missed our marks. Films switch by nuclei and moving walls."], "members": [{"member": "Al", "r²SCAN+rVV10": 46.1, "r²SCAN": 39.7, "PBEsol": 47.2, "LDA": 49.6, "HSE06": 35.9}, {"member": "Sc", "r²SCAN+rVV10": 75.2, "r²SCAN": 76.7, "PBEsol": 70.6, "LDA": 69.8, "HSE06": 66.6}, {"member": "Y", "r²SCAN+rVV10": 64.3, "r²SCAN": 61.8, "PBEsol": 60.1, "LDA": 60.3, "HSE06": 58.5}, {"member": "La", "r²SCAN+rVV10": 54.2, "r²SCAN": 52.9, "PBEsol": 49.8, "LDA": 50.0, "HSE06": 48.0}], "agreement": {"margin": 2.0, "all methods": {"on_each_member's_sign": {"agree": 4, "disagree": 0}, "on_each_pair's_order": {"agree": 5, "disagree": 0, "too_close_to_tell": 1}}, "r²SCAN against r²SCAN+rVV10": {"on_each_member's_sign": {"agree": 4, "disagree": 0}, "on_each_pair's_order": {"agree": 6, "disagree": 0}, "mean_difference": -2.18, "mean_absolute_difference_as_percent_of_the_mean_size": 4.9, "mean_absolute_difference_in_changes_between_members_as_percent_of_their_mean_size": 25.6}, "PBEsol against r²SCAN+rVV10": {"on_each_member's_sign": {"agree": 4, "disagree": 0}, "on_each_pair's_order": {"agree": 6, "disagree": 0}, "mean_difference": -3.03, "mean_absolute_difference_as_percent_of_the_mean_size": 6.0, "mean_absolute_difference_in_changes_between_members_as_percent_of_their_mean_size": 17.8}, "LDA against r²SCAN+rVV10": {"on_each_member's_sign": {"agree": 4, "disagree": 0}, "on_each_pair's_order": {"agree": 5, "disagree": 0, "too_close_to_tell": 1}, "mean_difference": -2.53, "mean_absolute_difference_as_percent_of_the_mean_size": 7.1, "mean_absolute_difference_in_changes_between_members_as_percent_of_their_mean_size": 27.6}, "HSE06 against r²SCAN+rVV10": {"on_each_member's_sign": {"agree": 4, "disagree": 0}, "on_each_pair's_order": {"agree": 6, "disagree": 0}, "mean_difference": -7.7, "mean_absolute_difference_as_percent_of_the_mean_size": 12.8, "mean_absolute_difference_in_changes_between_members_as_percent_of_their_mean_size": 16.0}}}, {"quantity": "the barrier to uniform reversal across the cation planes, in meV per formula unit", "methods_and_checks": ["DFT, from structures that the learned potential PET-MAD proposed. Each semilocal functional has its own relaxations, and any other method is a single point on those of r²SCAN+rVV10. A barrier is its top over the starting state, so it leaves out the larger climb from any lower structure on the way. Barriers have no measured values. The nearest checks against measurements follow, for r²SCAN+rVV10. The steepest slope of a uniform reversal's energy against its polarisation, on the route where it's least, against the coercive fields along c of (111) HfO2 films with Ce, Y or Zr: 7.7 times as large on 5 values (mark 50%). This missed our marks. Films switch by nuclei and moving walls."], "members": [{"member": "Al", "r²SCAN+rVV10": 165.9, "r²SCAN": 175.0, "PBEsol": 164.1, "LDA": 159.0, "HSE06": 195.6}, {"member": "Sc", "r²SCAN+rVV10": 164.5, "r²SCAN": 177.8, "PBEsol": 165.9, "LDA": 161.8, "HSE06": 195.0}, {"member": "Y", "r²SCAN+rVV10": 162.6, "r²SCAN": 175.7, "PBEsol": 163.9, "LDA": 160.7, "HSE06": 193.2}, {"member": "La", "r²SCAN+rVV10": 153.3, "r²SCAN": 166.0, "PBEsol": 153.5, "LDA": 150.2, "HSE06": 182.6}], "agreement": {"margin": 2.0, "all methods": {"on_each_member's_sign": {"agree": 4, "disagree": 0}, "on_each_pair's_order": {"agree": 3, "disagree": 0, "too_close_to_tell": 3}}, "r²SCAN against r²SCAN+rVV10": {"on_each_member's_sign": {"agree": 4, "disagree": 0}, "on_each_pair's_order": {"agree": 3, "disagree": 0, "too_close_to_tell": 3}, "mean_difference": 12.0, "mean_absolute_difference_as_percent_of_the_mean_size": 7.5, "mean_absolute_difference_in_changes_between_members_as_percent_of_their_mean_size": 32.7}, "PBEsol against r²SCAN+rVV10": {"on_each_member's_sign": {"agree": 4, "disagree": 0}, "on_each_pair's_order": {"agree": 3, "disagree": 0, "too_close_to_tell": 3}, "mean_difference": 0.275, "mean_absolute_difference_as_percent_of_the_mean_size": 0.7, "mean_absolute_difference_in_changes_between_members_as_percent_of_their_mean_size": 27.0}, "LDA against r²SCAN+rVV10": {"on_each_member's_sign": {"agree": 4, "disagree": 0}, "on_each_pair's_order": {"agree": 3, "disagree": 0, "too_close_to_tell": 3}, "mean_difference": -3.65, "mean_absolute_difference_as_percent_of_the_mean_size": 2.3, "mean_absolute_difference_in_changes_between_members_as_percent_of_their_mean_size": 38.8}, "HSE06 against r²SCAN+rVV10": {"on_each_member's_sign": {"agree": 4, "disagree": 0}, "on_each_pair's_order": {"agree": 4, "disagree": 0, "too_close_to_tell": 2}, "mean_difference": 30.0, "mean_absolute_difference_as_percent_of_the_mean_size": 18.6, "mean_absolute_difference_in_changes_between_members_as_percent_of_their_mean_size": 11.8}}}, {"quantity": "the barrier on the lowest free path found, in meV per formula unit", "methods_and_checks": ["DFT, from structures that the learned potential PET-MAD proposed. Each semilocal functional has its own relaxations, and any other method is a single point on those of r²SCAN+rVV10. A barrier is its top over the starting state, so it leaves out the larger climb from any lower structure on the way. On a free path the rows of atoms needn't reverse in step, so its barrier depends on the cell's size. The main method is r²SCAN+rVV10. The other methods have only the saddle that is highest in the main one. Barriers have no measured values. The nearest checks against measurements follow, for r²SCAN+rVV10. The steepest slope of a uniform reversal's energy against its polarisation, on the route where it's least, against the coercive fields along c of (111) HfO2 films with Ce, Y or Zr: 7.7 times as large on 5 values (mark 50%). This missed our marks. Films switch by nuclei and moving walls."], "members": [{"member": "Al", "r²SCAN+rVV10": 38.9, "PBEsol": 38.2, "LDA": 42.0}, {"member": "Sc", "r²SCAN+rVV10": 58.3, "PBEsol": 57.1, "LDA": 56.7}, {"member": "Y", "note": "Its own record lists a doubt. In LDA no saddle was found near the free path's top, so it has no value there.", "r²SCAN+rVV10": 52.0, "r²SCAN": 49.2, "PBEsol": 48.1, "HSE06": 43.2}, {"member": "La", "r²SCAN+rVV10": 39.6, "r²SCAN": 37.5, "PBEsol": 36.8, "LDA": 36.4, "HSE06": 31.7}]}, {"quantity": "the polarisation that reverses by the tetragonal structure, in μC/cm²", "methods_and_checks": ["DFT, from structures that the learned potential PET-MAD proposed. Each semilocal functional has its own relaxations, and any other method is a single point on those of r²SCAN+rVV10. The nearest checks against measurements follow, for r²SCAN+rVV10. The polarisation by the tetragonal route, against spontaneous ones inferred from Y-doped HfO2 films: 12% off on 3 values (mark 20%). This met our marks. That polarisation, against √3 times the remanent one of (111) HfO2 films with Ce, Y or Zr: 2.1 times as large on 5 values (mark 20%); the changes are 46% off; 2 of 2 go the right way. This missed our marks. A remanent value counts only the part of a film that is polar and switches."], "members": [{"member": "Al", "r²SCAN+rVV10": 48.7, "r²SCAN": 45.5, "PBEsol": 49.3, "LDA": 52.6}, {"member": "Sc", "r²SCAN+rVV10": 53.9, "r²SCAN": 51.7, "PBEsol": 54.1, "LDA": 56.8}, {"member": "Y", "r²SCAN+rVV10": 53.1, "r²SCAN": 50.9, "PBEsol": 53.3, "LDA": 55.9}, {"member": "La", "r²SCAN+rVV10": 51.6, "r²SCAN": 49.1, "PBEsol": 51.6, "LDA": 54.3}], "agreement": {"margin": 0.3, "all methods": {"on_each_member's_sign": {"agree": 4, "disagree": 0}, "on_each_pair's_order": {"agree": 6, "disagree": 0}}, "r²SCAN against r²SCAN+rVV10": {"on_each_member's_sign": {"agree": 4, "disagree": 0}, "on_each_pair's_order": {"agree": 6, "disagree": 0}, "mean_difference": -2.53, "mean_absolute_difference_as_percent_of_the_mean_size": 4.9, "mean_absolute_difference_in_changes_between_members_as_percent_of_their_mean_size": 19.3}, "PBEsol against r²SCAN+rVV10": {"on_each_member's_sign": {"agree": 4, "disagree": 0}, "on_each_pair's_order": {"agree": 6, "disagree": 0}, "mean_difference": 0.25, "mean_absolute_difference_as_percent_of_the_mean_size": 0.5, "mean_absolute_difference_in_changes_between_members_as_percent_of_their_mean_size": 10.5}, "LDA against r²SCAN+rVV10": {"on_each_member's_sign": {"agree": 4, "disagree": 0}, "on_each_pair's_order": {"agree": 6, "disagree": 0}, "mean_difference": 3.07, "mean_absolute_difference_as_percent_of_the_mean_size": 5.9, "mean_absolute_difference_in_changes_between_members_as_percent_of_their_mean_size": 21.6}}}, {"quantity": "the polarisation that reverses across the cation planes, in μC/cm²", "methods_and_checks": ["DFT, from structures that the learned potential PET-MAD proposed. Each semilocal functional has its own relaxations, and any other method is a single point on those of r²SCAN+rVV10. The nearest checks against measurements follow, for r²SCAN+rVV10. The polarisation by the tetragonal route, against spontaneous ones inferred from Y-doped HfO2 films: 12% off on 3 values (mark 20%). This met our marks. That polarisation, against √3 times the remanent one of (111) HfO2 films with Ce, Y or Zr: 2.1 times as large on 5 values (mark 20%); the changes are 46% off; 2 of 2 go the right way. This missed our marks. A remanent value counts only the part of a film that is polar and switches."], "members": [{"member": "Al", "r²SCAN+rVV10": 77.0, "r²SCAN": 79.7, "PBEsol": 74.2, "LDA": 72.8}, {"member": "Sc", "r²SCAN+rVV10": 68.5, "r²SCAN": 70.0, "PBEsol": 68.4, "LDA": 67.8}, {"member": "Y", "r²SCAN+rVV10": 68.0, "r²SCAN": 69.5, "LDA": 67.5}, {"member": "La", "r²SCAN+rVV10": 68.1, "r²SCAN": 69.8, "PBEsol": 68.3, "LDA": 67.8}]}]}